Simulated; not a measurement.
{"subject": "Diffusion of one Zn adatom at a close-packed step of Au(100)", "series": ["Adatoms at a close-packed step of Au(100), in which the adatom changes", "Zn adatoms at a close-packed step of metals' fcc (100) faces, in which the substrate's metal changes"], "substrate": "The cell has Au₈₀ and one adatom, in 11.60 × 13.29 Å at 84°, and is 24.1 Å high. It was cut from the fcc crystal (a = 4.101 Å in r²SCAN+rVV10), with close-packed rows along x, and its lowest 40 atoms are held. The slab is the vicinal (9 1 1) face, whose straight steps have no kinks and lie only four or five rows apart. The clean slab was relaxed in each semilocal method, also from one random shake, which found nothing lower by over 0.02 eV. No other reconstruction was tried, whatever the real face does.", "method": {"r²SCAN+rVV10": "Plane-wave PAW in the DFT code, with a cutoff of 450 eV (the middle of a smooth one), 3 × 3 k-points centred on Γ, Gaussian smearing of 0.15 eV extrapolated to zero, and a dipole correction. Sites and saddles were run without spin, unless a test of each found a lower magnetic state. Each site and saddle is converged to 0.03 eV/Å on DFT's own forces, and each saddle's DFT curvature along its path is negative or nearly zero, unless a doubt says otherwise. Forces had an SCF tolerance of 1e-6 eV an atom, which is looser than the default. Each energy had the default, and the program's search for lower electronic states.", "PBEsol": "Converged in the same way at its own lattice constant (-0.4%), with a cutoff of 420 eV. Its points began at r²SCAN+rVV10's, and it had no search of its own for other sites or paths.", "RPBE": "Converged in the same way at its own lattice constant (+2.4%), with a cutoff of 420 eV. r²SCAN+rVV10's points didn't give its barriers, so it had a search of its own, from those paths.", "search": "The learned potential PET-MAD-S v1.6.0, corrected to this case's 38 r²SCAN+rVV10 points, proposed the structures. From 19 unlike places it found 4 sites and traced 6 paths between sites, and 1 exchange with one surface atom, of which DFT followed the lowest if it came within about 0.6 eV of the hops. Every energy here is DFT's, but which sites a saddle joins, and the stability of each point in other directions, rest on that corrected potential.", "left_out": "The energies have no zero-point or thermal part, and no spin–orbit coupling. The cell is neutral, and the surface has no defects but those named."}, "known_errors": ["Against 5 measured barriers along steps, r²SCAN+rVV10's median error is 35% (0.27 eV), and against 10 measured Ehrlich–Schwoebel barriers it is 0.15 eV (120% of their mean size), with 0.68 eV the worst. PBEsol's are 39% and 136%, and RPBE's 30% and 98%. Always guessing the median measured value would err by 18% and 0.05 eV (44%), so both miss our marks. It was noticed afterwards that one measured descent probably counts from a trap at the step's brink. Counted so, r²SCAN+rVV10's median error falls to 0.10 eV (85%), which still misses. Real steps have kinks, at which descent can be easier. On flat faces, mostly of metals, r²SCAN+rVV10's barriers have a median error of 26% against 87 measurements, which misses our mark of 20%.", "Against 26 measured adsorption energies of metal atoms, nearly all on metals, r²SCAN+rVV10's median error is 26% (0.53 eV; always guessing the measured median gives 15%), and it binds too strongly in 21. That misses our mark of 10%.", "A harder search from other starts, begun on another potential, was made for 7 random cases of this sort (1 slower one had not ended, and may do worse). It changed none of 27 barriers by over 0.03 eV, and 1 more had a value in only one of the searches. Rearranged structures are only met by chance, and it met one over 0.1 eV below the usual search's lowest in none of those cases.", "In 4 random cases at steps, one more layer with a finer k-mesh and more vacuum changed barriers by a mean of 0.02 eV (4% of their mean size) and at most 0.05 eV, and adsorption energies by a mean of 0.01 eV (1% or less of their mean size) and at most 0.01 eV. It changed one case's Ehrlich–Schwoebel barriers by more, from +0.09 to -0.06 eV by a hop, and from -0.07 to -0.16 by exchange. Wider terraces weren't tried. "], "meanings": "An adsorption energy is from the clean slab and the free atom, and is negative where the atom binds. The terrace's hop runs along the step, between the first and second rows behind the edge's own. A barrier for descending counts from the lowest site at the brink, or from the terrace's if the brink has none. An Ehrlich–Schwoebel barrier is the descent's saddle less that of the terrace's hop. In an exchange the adatom takes the place of an atom of the edge, and pushes it out to the step's foot. Exchange on the terrace and along the foot isn't covered, though on some (100) faces it is the terrace's easier move.", "doubts": ["Some of these results are doubtful; see the notes after them."], "energies_eV": {"barrier for hopping on the terrace": {"r²SCAN+rVV10": 0.718, "PBEsol": 0.713, "RPBE": 0.49}, "barrier for hopping along the step's foot": {"r²SCAN+rVV10": 0.531, "PBEsol": 0.548, "RPBE": 0.404}, "barrier for descending by a hop": {"r²SCAN+rVV10": 0.81, "PBEsol": 0.781, "RPBE": 0.529}, "Ehrlich–Schwoebel barrier, by a hop": {"r²SCAN+rVV10": 0.128, "PBEsol": 0.103, "RPBE": 0.057}, "barrier for descending by exchange": {"r²SCAN+rVV10": 0.483, "PBEsol": 0.541, "RPBE": 0.352}, "Ehrlich–Schwoebel barrier, by exchange": {"r²SCAN+rVV10": -0.199, "PBEsol": -0.136, "RPBE": -0.12}, "energy at the step's foot, from the terrace": {"r²SCAN+rVV10": -0.104, "PBEsol": -0.103, "RPBE": -0.041}, "adsorption energy at the step's foot": {"r²SCAN+rVV10": -2.209, "PBEsol": -2.122, "RPBE": -1.168}}, "agreement_between_methods": ["The barrier for hopping along the step's foot spans 0.144 eV among these 3 methods, or 29% of their mean size.", "The adsorption energy at the step's foot spans 1.041 eV among these 3 methods, or 57% of their mean size.", "Of descent by a hop and descent by exchange, descent by exchange is lower in r²SCAN+rVV10, PBEsol and RPBE.", "They agree on the sign of each energy that more than one of them gives."], "rates_per_second": {"about": "At 25, 100, 250 and 400 °C, for crossing one copy of that saddle from the site that its barrier counts from, by transition-state theory with no tunnelling or recrossing. Every method takes r²SCAN+rVV10's prefactors, which treat the adatom alone, on a held slab, as a quantum harmonic oscillator. The prefactors haven't been checked against measurements, and an error of 0.1 eV in a barrier changes a rate 49-fold at 25 °C and 5.6-fold at 400 °C.", "hopping on the terrace": {"prefactor": "5.7e12, 5.7e12, 5.6e12, 5.6e12 (from vibrations of 4.1, 4.6 and 4.9 THz at the site, and 3.6 and 4.6 THz across the saddle)", "r²SCAN+rVV10": "4.2e0, 1.1e3, 6.8e5, 2.4e7", "PBEsol": "5.1e0, 1.3e3, 7.6e5, 2.6e7", "RPBE": "3.0e4, 1.4e6, 1.1e8, 1.2e9", "fastest_over_slowest": "7.1e3, 1.2e3, 1.6e2, 51"}, "hopping along the step's foot": {"prefactor": "4.7e12, 4.7e12, 4.7e12, 4.7e12 (from vibrations of 4.0, 4.1 and 4.4 THz at the site, and 3.1 and 5.0 THz across the saddle)", "r²SCAN+rVV10": "5.0e3, 3.2e5, 3.6e7, 4.9e8", "PBEsol": "2.6e3, 1.9e5, 2.5e7, 3.7e8", "RPBE": "7.0e5, 1.6e7, 6.0e8, 4.4e9", "fastest_over_slowest": "2.7e2, 88, 24, 12"}, "descending by a hop": {"prefactor": "6.7e12, 6.6e12, 6.5e12, 6.5e12 (from vibrations of 4.1, 4.8 and 4.9 THz at the site, and 3.4 and 4.4 THz across the saddle)", "r²SCAN+rVV10": "1.4e-1, 7.6e1, 1.0e5, 5.6e6", "PBEsol": "4.2e-1, 1.9e2, 1.9e5, 9.2e6", "RPBE": "7.6e3, 4.7e5, 5.2e7, 7.1e8", "fastest_over_slowest": "5.6e4, 6.2e3, 5.1e2, 1.3e2"}, "descending by exchange": {"prefactor": "5.7e12, 5.7e12, 5.6e12, 5.6e12 (assumed to be that for hopping on the terrace, so these rates may be tenfold off or more)", "r²SCAN+rVV10": "3.9e4, 1.7e6, 1.2e8, 1.4e9", "PBEsol": "4.1e3, 2.8e5, 3.4e7, 5.0e8", "RPBE": "6.4e6, 1.0e8, 2.3e9, 1.3e10", "fastest_over_slowest": "1.6e3, 3.6e2, 66, 26"}}, "sites_and_saddles_in_r²SCAN+rVV10": {"terrace site": {"nearest_neighbours_A": "4 Au at 2.52", "distance_beyond_the_edge's_row_A": -4.26, "height_over_the_edge's_row_A": 1.47, "most_displaced_atom_of_the_slab": "Au, by 0.17 Å", "adatom's_Bader_charge_e": 0.52, "adatom's_Hirshfeld_moment_muB": 0.0, "change_in_the_work_function_eV": -0.16, "atoms_around_the_adatom_A": "Zn 0.00 0.00 0.00; Au -1.57 -1.31 -1.47; Au 1.59 1.66 -1.04; Au 1.57 -1.31 -1.48; Au -1.58 1.66 -1.05; Au 0.00 0.50 -3.30"}, "saddle on the terrace": {"energy_over_the_terrace_site_eV": 0.718, "nearest_neighbours_A": "1 Au at 2.48, 1 Au at 2.49", "distance_beyond_the_edge's_row_A": -4.26, "height_over_the_edge's_row_A": 2.1, "most_displaced_atom_of_the_slab": "Au, by 0.14 Å", "adatom's_Bader_charge_e": 0.39, "adatom's_Hirshfeld_moment_muB": 0.0, "change_in_the_work_function_eV": -0.27, "adatom's_rough_share_of_the_motion_along_the_path": 0.95, "atoms_around_the_adatom_A": "Zn 0.00 0.00 0.00; Au -0.01 -1.27 -2.13; Au 0.00 1.81 -1.71; Au -2.91 -1.13 -2.14; Au 2.91 1.69 -1.73; Au 2.90 -1.14 -2.14; Au -2.91 1.70 -1.74"}, "site at the brink": {"energy_over_the_terrace_site_eV": 0.036, "nearest_neighbours_A": "1 Au at 2.50, 1 Au at 2.51, 2 Au at 2.53", "distance_beyond_the_edge's_row_A": -1.42, "height_over_the_edge's_row_A": 1.38, "most_displaced_atom_of_the_slab": "Au, by 0.22 Å", "adatom's_Bader_charge_e": 0.51, "adatom's_Hirshfeld_moment_muB": 0.0, "change_in_the_work_function_eV": -0.17, "atoms_around_the_adatom_A": "Zn 0.00 0.00 0.00; Au -1.58 -1.37 -1.38; Au 1.59 -1.35 -1.38; Au 1.53 1.70 -1.09; Au -1.52 1.71 -1.09; Au 0.01 0.59 -3.26"}, "saddle of the descent by a hop": {"energy_over_the_terrace_site_eV": 0.846, "nearest_neighbours_A": "2 Au at 2.50", "distance_beyond_the_edge's_row_A": 0.6, "height_over_the_edge's_row_A": 1.93, "most_displaced_atom_of_the_slab": "Au, by 0.13 Å", "adatom's_Bader_charge_e": 0.36, "adatom's_Hirshfeld_moment_muB": 0.0, "change_in_the_work_function_eV": -0.3, "adatom's_rough_share_of_the_motion_along_the_path": 0.99, "atoms_around_the_adatom_A": "Zn 0.00 0.00 0.00; Au -1.56 -0.31 -1.93; Au 1.56 -0.30 -1.93; Au 0.00 1.62 -3.47; Au 1.46 -3.15 -2.34; Au -1.45 -3.15 -2.34"}, "saddle of the descent by exchange": {"energy_over_the_terrace_site_eV": 0.519, "nearest_neighbours_A": "1 Au at 2.47, 1 Au at 2.56, 1 Au at 2.61, 1 Au at 2.68, 1 Au at 2.83", "distance_beyond_the_edge's_row_A": -0.39, "height_over_the_edge's_row_A": 0.19, "most_displaced_atom_of_the_slab": "Au, by 2.04 Å, with its neighbours 1 Zn at 2.47, 1 Au at 2.64, 1 Au at 2.81, 1 Au at 3.02 Å", "adatom's_Bader_charge_e": 0.64, "adatom's_Hirshfeld_moment_muB": 0.0, "change_in_the_work_function_eV": -0.12, "adatom's_rough_share_of_the_motion_along_the_path": 0.28, "atoms_around_the_adatom_A": "Zn 0.00 0.00 0.00; Au -0.80 2.28 0.52; Au -0.31 -2.50 -0.46; Au 1.14 -0.62 -2.27; Au 2.65 0.35 -0.10; Au -1.69 -0.60 -2.19; Au 1.15 2.32 -1.51; Au -3.16 0.52 -0.11; Au -1.94 2.37 -1.86; Au 2.58 -2.45 -0.46; Au -3.19 -2.39 -0.47; Au -0.30 1.14 -3.98"}, "site at the step's foot": {"energy_over_the_terrace_site_eV": -0.104, "nearest_neighbours_A": "2 Au at 2.56, 2 Au at 2.59, 1 Au at 2.75", "distance_beyond_the_edge's_row_A": 2.96, "height_over_the_edge's_row_A": -0.36, "most_displaced_atom_of_the_slab": "Au, by 0.23 Å", "adatom's_Bader_charge_e": 0.56, "adatom's_Hirshfeld_moment_muB": 0.0, "change_in_the_work_function_eV": -0.12, "atoms_around_the_adatom_A": "Zn 0.00 0.00 0.00; Au 1.63 -1.06 -1.67; Au -1.63 -1.06 -1.66; Au -1.49 1.79 -1.13; Au 1.48 1.80 -1.13; Au 0.00 -2.75 -0.09; Au 0.00 0.57 -3.49"}, "saddle along the step's foot": {"energy_over_the_terrace_site_eV": 0.427, "nearest_neighbours_A": "1 Au at 2.48, 1 Au at 2.64, 1 Au at 2.73, 1 Au at 2.75", "distance_beyond_the_edge's_row_A": 2.5, "height_over_the_edge's_row_A": 0.19, "most_displaced_atom_of_the_slab": "Au, by 0.41 Å", "adatom's_Bader_charge_e": 0.51, "adatom's_Hirshfeld_moment_muB": 0.0, "change_in_the_work_function_eV": -0.16, "adatom's_rough_share_of_the_motion_along_the_path": 0.94, "atoms_around_the_adatom_A": "Zn 0.00 0.00 0.00; Au -0.02 -0.57 -2.41; Au -0.02 2.18 -1.48; Au 1.41 -2.28 -0.52; Au -1.44 -2.28 -0.52; Au 2.93 -0.44 -2.04; Au -2.96 -0.45 -2.04; Au 2.87 2.34 -1.70; Au -2.91 2.33 -1.70"}}, "clean_surface": {"work_function_eV": {"r²SCAN+rVV10": 5.13, "PBEsol": 5.18, "RPBE": 4.89}}, "free_atom": {"moment_muB": {"r²SCAN+rVV10": 0.0, "PBEsol": 0.0, "RPBE": 0.0}}, "notes_on_the_results": {"doubts": ["The separate search in RPBE gave a lower barrier for descending by a hop. Its saddle isn't quite r²SCAN+rVV10's, so the difference may be a missed path's, and not the functional's."]}, "run_times": ["r²SCAN+rVV10 relaxation of a bulk metal in the DFT code (1 atoms): 8 s on 8 vCPUs (AMD EPYC).", "r²SCAN+rVV10 relaxation of a clean slab (80 atoms): 1,035 s on 16 vCPUs (AMD EPYC 9755).", "search for sites and paths on the learned potential PET-MAD-S v1.6.0 (81 atoms): 272 s on 8 vCPUs (AMD EPYC).", "r²SCAN+rVV10 single points that steer the search in the DFT code, 8 runs (81 atoms): 11 to 38 s each on one H100.", "search for sites and paths on the learned potential PET-MAD-S v1.6.0, corrected to the DFT points so far, 8 runs (81 atoms): 142 to 600 s each on 8 vCPUs (AMD EPYC, Intel Xeon).", "r²SCAN+rVV10 points that settle a minimum, and its search for lower states, in the DFT code, 3 runs (81 atoms): 36 to 38 s each on one H100.", "r²SCAN+rVV10 points that settle a saddle, and its search for lower states, in the DFT code, 4 runs (81 atoms): 44 to 56 s each on one H100.", "r²SCAN+rVV10 single point of a clean slab, with the search for lower states, in the DFT code (80 atoms): 721 s on 16 vCPUs (AMD EPYC).", "r²SCAN+rVV10 states of a free atom in the DFT code (1 atoms): 23 s on 8 vCPUs (AMD EPYC).", "r²SCAN+rVV10 single points for the adatom's vibrations in the DFT code, 6 runs (81 atoms): 26 to 32 s each on one H100.", "PBEsol relaxation of a bulk metal in the DFT code (1 atoms): 7 s on 8 vCPUs (AMD EPYC).", "PBEsol relaxation of a clean slab, 2 runs (80 atoms): 87 to 817 s each on 16 vCPUs (Intel Xeon 6975P-C, Intel Xeon Platinum 8488C).", "PBEsol single point of a clean slab, with the search for lower states, in the DFT code (80 atoms): 424 s on 16 vCPUs (Intel Xeon 6975P-C).", "PBEsol states of a free atom in the DFT code (1 atoms): 11 s on 8 vCPUs (AMD EPYC).", "PBEsol points that settle a minimum, and its search for lower states, in the DFT code, 3 runs (81 atoms): 26 to 37 s each on one H100.", "PBEsol points that settle a saddle, and its search for lower states, in the DFT code, 4 runs (81 atoms): 31 to 68 s each on one H100.", "RPBE relaxation of a bulk metal in the DFT code (1 atoms): 7 s on 8 vCPUs (AMD EPYC).", "RPBE relaxation of a clean slab, 2 runs (80 atoms): 122 to 603 s each on 16 vCPUs (AMD EPYC 9755).", "RPBE single point of a clean slab, with the search for lower states, in the DFT code (80 atoms): 672 s on 16 vCPUs (AMD EPYC 9755).", "RPBE states of a free atom in the DFT code (1 atoms): 7 s on 8 vCPUs (AMD EPYC).", "RPBE points that settle a minimum, and its search for lower states, in the DFT code, 4 runs (81 atoms): 26 to 34 s each on one H100.", "RPBE points that settle a saddle, and its search for lower states, in the DFT code, 5 runs (81 atoms): 31 to 97 s each on one H100.", "RPBE single points that steer the search in the DFT code, 4 runs (81 atoms): 9 to 18 s each on one H100."]}